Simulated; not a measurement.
{"formula": "CdGa4Sb4Se", "space_group": "R3m", "property": "infrared spectrum", "method": {"name": "r²SCAN+rVV10, from the harmonic vibrations at Γ and the Born charges, with the response to a field in r²SCAN", "program": "dft", "known_error": "In our tests of r²SCAN on 200 measured infrared and Raman lines of 41 crystals, half of the frequencies were within 1.6% and nine in ten within 7%, soft ones worst, but no intensity was compared with a measurement."}, "notes": ["By symmetry, the optical modes are 9A1 + 9E, seen in both Raman and infrared spectra.", "The lines are at their harmonic, transverse frequencies. Stability away from Γ wasn't calculated. Only some are described one by one, mostly the strongest. Intensities are areas, averaged over directions and for a mole of the formula as it's written. A relative one has the largest as 100. Brackets give the direction of the field that is absorbed. Only the main shares of the kinetic energy are given. A line with no motion named may still stretch bonds.", "The remaining notes are on the crystal's structure and ground state.", "The ground state's two gaps alone don't show whether spin–orbit coupling has inverted the bands.", "With spin–orbit coupling a gap in r²SCAN+rVV10 is usually too narrow, unless the bands are inverted, so it needn't be nearer the real one than the gap without."], "caution": "Some of these results are doubtful; see the notes after them.", "structure": {"cell": {"a": 4.312, "c": 53.014}, "sites": [["Cd", "3a", 0, 0, 0], ["Ga", "3a", 0, 0, 0.1981], ["Ga", "3a", 0, 0, 0.3986], ["Ga", "3a", 0, 0, 0.5979], ["Ga", "3a", 0, 0, 0.7982], ["Sb", "3a", 0, 0, 0.1481], ["Sb", "3a", 0, 0, 0.5479], ["Sb", "3a", 0, 0, 0.7481], ["Sb", "3a", 0, 0, 0.9478], ["Se", "3a", 0, 0, 0.3526]], "relaxed_in": "r²SCAN+rVV10", "starting_structure": "a calculated one, made by putting other elements into a structure from the Materials Project or the Crystallography Open Database and relaxing it with the learned potential PET-OMat"}, "values": {"infrared_active_lines": 18, "strongest_line_cm-1": null}, "ground_state": {"method": "r²SCAN+rVV10", "program": "dft", "energy_above_hull_meV_per_atom": 7, "magnetic_order": "none"}, "notes_on_the_results": {"notes": ["The response to a field didn't converge with the k-points. The DFT code puts the error of ε∞ at 5.7. So the spectrum's numbers are only as calculated, and none but the number of lines counts as a value.", "Of the other modes, the infrared spectrum allows those at 34, 41, 44, 78, 83, 150, 208 and 222 cm⁻¹.", "The Born charges, as means over directions and each element's atoms, are 2.29 for Cd, 1.80 for Ga, −1.65 for Sb and −2.87 for Se.", "The highest longitudinal wave lies at 254 cm⁻¹.", "Spin–orbit coupling may invert the bands, and these values, which leave it out, could then be far off.", "The remaining notes are on the crystal's structure and ground state.", "In r²SCAN+rVV10, a gap as narrow as this crystal's is often half the real one, or less."]}, "run_times": {"this_property": ["r²SCAN+rVV10 finite-difference Γ-point phonons with their ground state (10 atoms, 169 k-points): 8.1 min on 16 vCPUs (AMD EPYC).", "r²SCAN DFPT permittivity and Born charges with their ground state, 2 runs (10 atoms): 8.3 min (169 k-points, 1,176-point k-mesh for the field's response in a reduced basis) and 16 min (675 k-points, 1,280-point k-mesh for the field's response in a reduced basis) on 32 vCPUs (AMD EPYC).", "Together these used 15 vCPU-hours."]}}